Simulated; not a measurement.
{"formula": "C4H4N2NiO10V4", "space_group": "Cmcm", "property": "band gap", "method": {"name": "HSE06, without phonons or spin–orbit coupling", "program": "dft", "known_error": "In our tests on 44 magnetic insulators of 3d metals, HSE06 missed the measured gap, mostly an edge of absorption, by 0.7 eV on average, and was usually too wide."}, "notes": ["The least direct gap is taken within one spin.", "HSE06's band edges were sought on its k-mesh, at points where the ground state's bands lie at or near their edges, and where its own levels pointed to a narrower gap. So a place that symmetry doesn't fix is usually taken from those bands, and is only rough.", "HSE06 can hold up moments and open a false gap in a compound that is really a metal, as many with one d electron or a mixed valence are.", "Coordinates of k are in the reciprocal axes of the conventional cell.", "The remaining notes are on the crystal's structure and ground state.", "r²SCAN+rVV10 can choose the wrong magnetic order, or give one to a crystal that really has none."], "values": {"band_gap_eV": 1.63, "gap_type": "indirect", "valence_top_at": "near k = (0, 0, 0.38)", "conduction_bottom_at": "near k = (1, 0.33, 0)", "least_direct_gap_eV": 1.66, "least_direct_gap_at": "near k = (0, 0.21, 0)"}, "structure": {"cell": {"a": 14.051, "b": 6.81, "c": 11.488}, "sites": [["Ni", "4c", 0, 0.1926, 0.25], ["V", "16h", 0.2102, 0.1378, 0.1052], ["C", "8f", 0, 0.2062, 0.6503], ["C", "8f", 0, 0.4093, 0.651], ["O", "8g", 0.245, 0.6154, 0.25], ["O", "16h", 0.0981, 0.1928, 0.1242], ["O", "16h", 0.2208, 0.1322, 0.5693], ["N", "4c", 0, 0.4901, 0.25], ["N", "4c", 0, 0.8942, 0.25], ["H", "8f", 0, 0.1246, 0.5695], ["H", "8f", 0, 0.4957, 0.5727]], "relaxed_in": "r²SCAN+rVV10", "starting_structure": "a measured one from the Crystallography Open Database"}, "ground_state": {"method": "r²SCAN+rVV10", "program": "dft", "energy_above_hull_meV_per_atom": 118, "band_gap_eV": 0.79, "magnetic_order": "ferromagnetic"}, "notes_on_the_results": {"notes": ["Both edges belong to the majority spin."]}, "run_times": {"this_property": ["HSE06 single point with band energies (50 atoms, 18 k-points, bands at 7 k-points, spin-polarised): 2.1 min on 32 vCPUs (Intel Xeon)."]}}